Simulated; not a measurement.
{"formula": "MnFe2(PO4)3", "space_group": "Pm", "property": "band gap", "method": {"name": "HSE06, without phonons or spin–orbit coupling", "program": "dft", "known_error": "In our tests on 44 magnetic insulators of 3d metals, HSE06 missed the measured gap, mostly an edge of absorption, by 0.7 eV on average, and was usually too wide."}, "notes": ["Excitations within a partly filled d shell can absorb light far below this gap.", "The remaining notes are on the crystal's structure and ground state.", "r²SCAN+U can choose the wrong magnetic order, or give one to a crystal that really has none."], "values": {"band_gap_eV": 2.9, "gap_type": null, "least_direct_gap_eV": null, "sizes_of_the_largest_moments_within_atomic_spheres_μB": {"Fe": 4.03, "Mn": 3.29}}, "structure": {"cell": {"a": 4.801, "b": 17.541, "c": 9.78, "beta": 90.37}, "sites": [["Mn", "1a", 0.0014, 0, 0.0006], ["Mn", "1a", 0.3496, 0, 0.4998], ["Mn", "2c", 0.3514, 0.3334, 0.4982], ["Fe", "1b", 0.4742, 0.5, 0.942], ["Fe", "1b", 0.87, 0.5, 0.4397], ["Fe", "2c", 0.4771, 0.1667, 0.9414], ["Fe", "2c", 0.869, 0.1672, 0.4396], ["Fe", "2c", 0.9747, 0.3336, 0.9907], ["P", "1a", 0.5223, 0, 0.8149], ["P", "1a", 0.8264, 0, 0.3135], ["P", "1b", 0.0301, 0.5, 0.1226], ["P", "1b", 0.3226, 0.5, 0.6232], ["P", "2c", 0.0308, 0.1682, 0.1235], ["P", "2c", 0.321, 0.1667, 0.6233], ["P", "2c", 0.5234, 0.3335, 0.8089], ["P", "2c", 0.8228, 0.3337, 0.3138], ["O", "1a", 0.1426, 0, 0.3382], ["O", "1a", 0.2066, 0, 0.8395], ["O", "1a", 0.5694, 0, 0.6605], ["O", "1a", 0.779, 0, 0.1586], ["O", "1b", 0.0929, 0.5, 0.2742], ["O", "1b", 0.2619, 0.5, 0.775], ["O", "1b", 0.6324, 0.5, 0.5984], ["O", "1b", 0.7189, 0.5, 0.0969], ["O", "2c", 0.0936, 0.1682, 0.2752], ["O", "2c", 0.139, 0.3336, 0.3389], ["O", "2c", 0.1768, 0.2358, 0.0476], ["O", "2c", 0.1698, 0.099, 0.5494], ["O", "2c", 0.1703, 0.2344, 0.5494], ["O", "2c", 0.1758, 0.4319, 0.0473], ["O", "2c", 0.1715, 0.4323, 0.5496], ["O", "2c", 0.1792, 0.1, 0.0499], ["O", "2c", 0.2128, 0.3336, 0.833], ["O", "2c", 0.2604, 0.167, 0.775], ["O", "2c", 0.582, 0.3333, 0.6557], ["O", "2c", 0.6307, 0.1664, 0.5977], ["O", "2c", 0.6673, 0.0688, 0.8852], ["O", "2c", 0.6732, 0.2656, 0.8827], ["O", "2c", 0.6728, 0.4014, 0.8828], ["O", "2c", 0.6822, 0.0688, 0.383], ["O", "2c", 0.6794, 0.265, 0.3847], ["O", "2c", 0.68, 0.4026, 0.3844], ["O", "2c", 0.7199, 0.1677, 0.0978], ["O", "2c", 0.7741, 0.3337, 0.1603]], "relaxed_in": "r²SCAN+U (U = 1.7 eV on Mn and 2.5 eV on Fe)", "starting_structure": "a calculated one from the Materials Project"}, "ground_state": {"method": "r²SCAN+U", "program": "dft", "energy_above_hull_meV_per_atom": 8, "band_gap_eV": 1.51, "magnetic_order": "antiferromagnetic"}, "notes_on_the_results": {"notes": ["Whether the gap is direct is left open, since the calculated cell, of 144 atoms, is nearly 6 copies of a smaller one, whose bands it folds together."]}, "run_times": {"this_property": ["HSE06 single point with band energies (144 atoms, 4 k-points, bands at 1 k-point, spin-polarised): 7.7 min on 32 vCPUs (Intel Xeon)."]}}